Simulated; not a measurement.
{"formula": "ZrTi7N8", "space_group": "Fm-3m", "property": "band gap", "method": {"name": "HSE06, without phonons or spin–orbit coupling", "program": "dft", "known_error": "In our tests HSE06 closed several narrow gaps, of up to 0.3 eV, and an optical one of 0.75 eV. A zero can also be false where the real crystal has a lower symmetry."}, "notes": ["The calculation keeps the crystal's symmetry, so it could miss a gap that needs orbitals or charges to order, or atoms to pair."], "structure": {"cell": {"a": 8.569}, "sites": [["Zr", "4a", 0, 0, 0], ["Ti", "4b", 0.5, 0.5, 0.5], ["Ti", "24d", 0, 0.25, 0.25], ["N", "8c", 0.25, 0.25, 0.25], ["N", "24e", 0.2561, 0, 0]], "relaxed_in": "r²SCAN", "starting_structure": "an ordered model of a disordered alloy, made by putting other elements into a structure from the Materials Project or the Crystallography Open Database and relaxing it with the learned potential PET-OMat"}, "values": {"band_gap_eV": 0.0}, "ground_state": {"method": "r²SCAN", "program": "dft", "energy_above_hull_meV_per_atom": 33, "band_gap_eV": 0.0, "magnetic_order": "none"}, "run_times": {"this_property": ["HSE06 single point with band energies (16 atoms, 5×5×5 k-mesh, bands at 5 k-points): 1.7 min on 16 vCPUs (AMD EPYC).", "HSE06 single point (16 atoms, 5×5×5 k-mesh): 25 s on 16 vCPUs (AMD EPYC).", "Together these used 33 vCPU-minutes."]}}